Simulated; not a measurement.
{"formula": "Sr2Cu2HfSe5", "space_group": "C2/m", "property": "band gap under pressure", "method": {"name": "r²SCAN, from cells of slightly less and more volume with the shape and atoms relaxed, at 0 K", "program": "dft", "known_error": "In our tests of r²SCAN on nine mostly stiff crystals without moments, the gap's dE/d ln V was on average 1.0 eV from the measured one and its dE/dP 7 meV per GPa, though a soft crystal's error per GPa can be many times that."}, "notes": ["The slopes leave out spin–orbit coupling, which can change them.", "The remaining notes are on the crystal's structure and ground state.", "r²SCAN puts Cu's and Ag's filled d levels too high, so such a compound's gap is typically 0.6 to 1.1 eV too narrow, and can close."], "structure": {"cell": {"a": 13.548, "b": 4.031, "c": 9.557, "beta": 116.21}, "sites": [["Sr", "4i", 0.171, 0, 0.7035], ["Cu", "4i", 0.446, 0, 0.7132], ["Hf", "2a", 0, 0, 0], ["Se", "2d", 0, 0.5, 0.5], ["Se", "4i", 0.1551, 0, 0.2979], ["Se", "4i", 0.3821, 0, 0.0532]], "relaxed_in": "r²SCAN", "starting_structure": "a calculated one, made by putting other elements into a structure from the Materials Project or the Crystallography Open Database and relaxing it with the learned potential PET-OMat"}, "values": {"gap_slope_with_pressure_meV_per_GPa": -38.7, "gap_slope_with_log_volume_eV": 1.98, "least_direct_gap_slope_with_log_volume_eV": 1.33, "hydrostatic_bulk_modulus_GPa": 51.1}, "ground_state": {"method": "r²SCAN", "program": "dft", "energy_above_hull_meV_per_atom": 11, "band_gap_eV": 0.28, "band_gap_with_spin_orbit_eV": 0.24, "magnetic_order": "none"}, "notes_on_the_results": {"notes": ["With 1% less and more volume (steps of 0.01 in ln V), and the shape and atoms relaxed, the pressure changes by +0.53 and −0.50 GPa, which is a bulk modulus of 51.1 GPa. Each 1% of volume changes a by 0.28%, b by 0.23% and c by 0.45%, and the angles too.", "The r²SCAN gap changes by −20 meV when squeezed and by +20 meV when stretched, so dE/d ln V is 1.98 eV and dE/dP is −38.7 meV per GPa.", "The least direct gap changes by −13 meV when squeezed and by +13 meV when stretched, so its dE/d ln V is 1.33 eV and its dE/dP is −25.9 meV per GPa."]}, "run_times": {"this_property": ["r²SCAN relaxation in a fixed cell, 7 runs (10 atoms, 189 k-points): from 10 s (1 step) to 21 s (5 steps) on 16 vCPUs (AMD EPYC), summing to 1.9 min.", "r²SCAN single point with band energies, 3 runs (10 atoms, 108 k-points, bands at 179 k-points): 15 to 19 s each on 16 vCPUs (AMD EPYC), summing to 51 s.", "Together these used 44 vCPU-minutes."]}}